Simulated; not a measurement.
{"formula": "K4Ru2H7P4O18", "space_group": "P2_1/c", "property": "band gap", "method": {"name": "HSE06, without phonons or spin–orbit coupling", "program": "dft", "known_error": "In our one test on a magnet of a 4d or 5d metal HSE06's gap was about 2 eV wider than the measured one, and in 44 magnetic insulators of 3d metals it missed by 0.7 eV on average."}, "notes": ["Coordinates of k are in the reciprocal axes of the conventional cell.", "The remaining notes are on the crystal's structure and ground state.", "r²SCAN can choose the wrong magnetic order, or give one to a crystal that really has none."], "caution": "Some of these results are doubtful; see the notes after them.", "values": {"band_gap_eV": 1.96, "gap_type": "direct", "valence_top_at": "Γ", "conduction_bottom_at": "Γ", "least_direct_gap_eV": 1.96}, "structure": {"cell": {"a": 9.085, "b": 9.352, "c": 13.566, "beta": 131.17}, "sites": [["K", "4e", 0.1307, 0.1212, 0.2784], ["K", "4e", 0.2884, 0.7298, 0.1548], ["Ru", "4e", 0.392, 0.0329, 0.8923], ["H", "2a", 0, 0, 0], ["H", "4e", 0.0489, 0.095, 0.6296], ["H", "4e", 0.2239, 0.1207, 0.6306], ["H", "4e", 0.4798, 0.1333, 0.5972], ["P", "4e", 0.2518, 0.135, 0.0358], ["P", "4e", 0.3256, 0.7122, 0.9289], ["O", "4e", 0.0796, 0.1134, 0.0321], ["O", "4e", 0.1667, 0.645, 0.9186], ["O", "4e", 0.1796, 0.0623, 0.6676], ["O", "4e", 0.1845, 0.1022, 0.8989], ["O", "4e", 0.2537, 0.6593, 0.3346], ["O", "4e", 0.3165, 0.2097, 0.5756], ["O", "4e", 0.3986, 0.5961, 0.8847], ["O", "4e", 0.4201, 0.0291, 0.1351], ["O", "4e", 0.5, 0.7367, 0.5698]], "relaxed_in": "r²SCAN", "starting_structure": "a calculated one from the Materials Project"}, "ground_state": {"method": "r²SCAN", "program": "dft", "energy_above_hull_meV_per_atom": 10, "band_gap_eV": 0.52, "magnetic_order": "ferromagnetic", "kind_of_order_is_decided_in_this_method": false}, "notes_on_the_results": {"notes": ["Both edges belong to the minority spin.", "The valence bands are as high at the zone-boundary point k = (0.5, 0.5, −0.5), to within 0.01 eV.", "HSE06 was started in more than one way, since it can stay in whichever state of an open shell it begins with.", "The run that is given began from a filling of the orbitals that a search in PBEsol+U had found, with a U on the d or f orbitals in its semilocal first stage alone.", "It ends 2.5 meV per atom below the state that HSE06 reaches from r²SCAN's moments alone, on the same structure.", "Its orbitals have less symmetry than the structure, which wasn't relaxed in that state.", "A distortion would probably widen the gap, and an edge may lie at only some of the k-points that the structure makes equivalent.", "HSE06 can hold up moments and open a false gap in a compound of a 4d or 5d metal that is really a metal, as many ruthenates and molybdates are.", "The remaining notes are on the crystal's structure and ground state.", "The magnetic order is undecided, since the lowest states are too close to rank with confidence.", "The ground state leaves out spin–orbit coupling, which is strong on Ru, and can change or remove the moments, and with them the order and any gap."]}, "run_times": {"this_property": ["HSE06 single point with band energies (70 atoms, 8 k-points, bands at 4 k-points, spin-polarised): 2.0 min on 32 vCPUs (AMD EPYC).", "PBEsol+U single point (70 atoms, 4 k-points, spin-polarised): 46 s on 4 vCPUs (Intel Xeon).", "PBEsol+U single point (70 atoms, 4 k-points, spin-polarised): 35 s on 16 vCPUs (Intel Xeon).", "PBEsol+U search for the lowest filling of the orbitals (70 atoms, 4 k-points, spin-polarised, light settings): 15 min on 16 vCPUs (Intel Xeon).", "HSE06 single point with band energies (70 atoms, 8 k-points, bands at 4 k-points, spin-polarised): 32 min on 32 vCPUs (Intel Xeon).", "Together these used 22 vCPU-hours."]}}